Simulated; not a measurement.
{"formula": "C4H20B20Te4", "space_group": "P-1", "property": "orbital make-up of the electronic states", "method": {"name": "r²SCAN+rVV10, with Löwdin's projections of the states", "program": "our DFT code", "known_error": "In our tests on 61 crystals, our DFT code and VASP agreed within 0.05 eV on a centre and 1 point on a share nine times in ten, but another choice of orbitals often changes a share by 10 to 60% of itself, and typically moves a centre by 0.1 eV, or by 0.3 for an early metal's d and 0.7 for a metal's p."}, "notes": ["Our DFT code projects the states on free atoms' orbitals, made orthogonal by Löwdin's method, and our own script averages over energy, so counts and shares are approximate.", "A shell's centre is the mean energy of the middle 80% of its filled states, over all its element's atoms, and its marks are the means around their 10% and 90% points. Its count includes its share of the bonds, so a formally empty shell has one too.", "The shares of the highest filled and the lowest empty state are means over any states that are degenerate with them. Those within 0.3 eV can differ, since a flatter band nearby can outweigh that state.", "The rest of the states lies in shells that aren't named, such as most elements' outer s, or in no orbital, as between the atoms.", "These states are calculated without spin–orbit coupling, which would split Te 5p.", "The remaining notes are on the crystal's structure and ground state.", "In a crystal of molecules, the gap in r²SCAN+rVV10 was typically 35 to 45% narrower than by G₀W₀ in our tests."], "values": {"filled_shells": {"C 2p": {"electrons_per_atom": 3.0, "centre_eV": -6.68, "lower_mark_eV": -12.3, "upper_mark_eV": -2.7}, "H 1s": {"electrons_per_atom": 0.9, "centre_eV": -4.03, "lower_mark_eV": -7.2, "upper_mark_eV": -2.2}, "B 2p": {"electrons_per_atom": 2.3, "centre_eV": -4.49, "lower_mark_eV": -10.2, "upper_mark_eV": -2.2}, "Te 5s": {"electrons_per_atom": 1.8, "centre_eV": -10.24, "lower_mark_eV": -12.9, "upper_mark_eV": -4.7}, "Te 5p": {"electrons_per_atom": 3.8, "centre_eV": -1.98, "lower_mark_eV": -6.1, "upper_mark_eV": -0.2}}, "shares_within_0.3_eV_of_the_valence_band_top_percent": {"Te 5p": 85, "B 2p": 5, "C 2p": 4, "H 1s": 1, "Te 5s": 1, "the rest": 4}, "shares_within_0.3_eV_of_the_conduction_band_bottom_percent": {"Te 5p": 68, "C 2p": 7, "B 2p": 6, "Te 5s": 5, "H 1s": 2, "the rest": 12}, "shares_of_the_highest_filled_state_percent": {"Te 5p": 86, "B 2p": 4, "C 2p": 4, "the rest": 5}, "shares_of_the_lowest_empty_state_percent": {"Te 5p": 54, "C 2p": 13, "H 1s": 5, "B 2p": 5, "Te 5s": 4, "the rest": 19}}, "structure": {"cell": {"a": 6.688, "b": 8.497, "c": 9.729, "alpha": 83.2, "beta": 79.59, "gamma": 82.36}, "sites": [["C", "2i", 0.1629, 0.3986, 0.2529], ["C", "2i", 0.2619, 0.2738, 0.3782], ["H", "2i", 0.0477, 0.991, 0.7702], ["H", "2i", 0.1011, 0.6369, 0.8852], ["H", "2i", 0.1199, 0.7165, 0.5764], ["H", "2i", 0.1877, 0.0026, 0.4769], ["H", "2i", 0.2328, 0.1234, 0.9609], ["H", "2i", 0.31, 0.4669, 0.0038], ["H", "2i", 0.3607, 0.8168, 0.9544], ["H", "2i", 0.4153, 0.8973, 0.1896], ["H", "2i", 0.4037, 0.8934, 0.6328], ["H", "2i", 0.5241, 0.4475, 0.2495], ["B", "2i", 0.0288, 0.2504, 0.3416], ["B", "2i", 0.0457, 0.2962, 0.1568], ["B", "2i", 0.0796, 0.0951, 0.2283], ["B", "2i", 0.215, 0.0845, 0.3698], ["B", "2i", 0.243, 0.1616, 0.0726], ["B", "2i", 0.2903, 0.3575, 0.0905], ["B", "2i", 0.3474, 0.0317, 0.2041], ["B", "2i", 0.4219, 0.349, 0.235], ["B", "2i", 0.4594, 0.1461, 0.304], ["B", "2i", 0.4783, 0.1962, 0.1206], ["Te", "2i", 0.0723, 0.6515, 0.2691], ["Te", "2i", 0.3028, 0.344, 0.5777]], "relaxed_in": "r²SCAN+rVV10", "starting_structure": "a calculated one from the Materials Project"}, "ground_state": {"method": "r²SCAN+rVV10", "program": "our DFT code", "energy_above_hull_meV_per_atom": 97, "magnetic_order": "none"}, "notes_on_the_results": {"notes": ["Energies are from the valence-band top, and states are counted down to −12 eV, or −17 for C 2p, B 2p, Te 5s and Te 5p. A shell may have gaps between its marks, so its centre is a mean and needn't be a level. Weight in a distant band can pull a mark far out, and the centre too."]}, "run_times": {"this_property": ["Our DFT code, r²SCAN+rVV10 single point with density of states (48 atoms, 36 k-points, 378-point k-mesh for the density of states): 76 s on 16 vCPUs (AMD EPYC)."]}}